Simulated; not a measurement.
{"formula": "La5Ag4Ga", "space_group": "P4/mmm", "property": "relaxed structure and formation energy", "method": {"name": "r²SCAN", "program": "dft", "known_error": "On alloys and other crystals with few anions or none in our tests, it missed measured formation enthalpies by 0.05 eV per atom and volumes by 1.5% on average. Its competing phases and elements may have used any of our builds. Put on one zero, their energies agreed within 0.13 meV per atom in nine of ten, but about one magnetic run in fifty ended in another state."}, "notes": ["A learned potential took the relaxation's first steps, and DFT finished it. No distortion of lower symmetry was looked for, except any that an order of spins or orbitals brings, so the crystal may be unstable against one.", "The hull is built from a list of measured and predicted phases of these elements, in the same method. Most of those were relaxed by a learned potential and then loosely by DFT, which in a few left the potential's cell as it was.", "In our tests the cohesive energies of 22 transition metals missed by 0.4 eV per atom on average, and a compound carries its elements' errors in proportion.", "The states at the Fermi level are averaged over about 0.1 eV.", "A label such as La1 counts that element's sites, in the structure's order.", "The formation energy is relative to double hcp La, fcc Ag and α-Ga.", "Our list of phases has no other structure of this formula, so none was compared."], "caution": "Some of these results are doubtful; see the notes after them.", "structure": {"cell": {"a": 3.799, "c": 19.121}, "sites": [["La", "1a", 0, 0, 0], ["La", "2g", 0, 0, 0.201], ["La", "2g", 0, 0, 0.4034], ["Ag", "2h", 0.5, 0.5, 0.0999], ["Ag", "2h", 0.5, 0.5, 0.2995], ["Ga", "1d", 0.5, 0.5, 0.5]], "relaxed_in": "r²SCAN", "before_relaxation": {"source": "a calculated one from the Alexandria database", "space_group": "P4/mmm", "cell": {"a": 3.801, "c": 19.188}, "sites": [["La", "1a", 0, 0, 0], ["La", "2g", 0, 0, 0.2017], ["La", "2g", 0, 0, 0.4044], ["Ag", "2h", 0.5, 0.5, 0.1002], ["Ag", "2h", 0.5, 0.5, 0.3011], ["Ga", "1d", 0.5, 0.5, 0.5]]}}, "values": {"formation_energy_eV_per_atom": -0.336, "energy_above_hull_meV_per_atom": 17, "cohesive_energy_eV_per_atom": 3.73, "band_gap_eV": 0.0, "states_at_fermi_level_per_eV_per_atom": 0.76, "unenhanced_sommerfeld_coefficient_mJ_per_K2_per_mol_of_atoms": 1.8, "density_g_per_cm3": 7.2, "volume_Å3_per_atom": 27.59, "magnetic_order": "ferromagnetic", "kind_of_order_is_decided_in_this_method": false, "dimensions_of_bonding": 3, "is_polar": false, "nearest_neighbours_Å": {"La–Ga": 3.26, "La–Ag": 3.28}, "neighbours": {"La1": "8 Ag at 3.30 Å and 6 La (4 at 3.80 and 2 at 3.84 Å)", "La2": "8 Ag (4 at 3.28 and 4 at 3.31 Å) and 6 La (4 at 3.80, 1 at 3.84 and 1 at 3.87 Å)", "La3": "4 Ga at 3.26 Å, 4 Ag at 3.34 Å and 6 La (1 at 3.69, 4 at 3.80 and 1 at 3.87 Å)", "Ag1": "8 La (4 at 3.30 and 4 at 3.31 Å) and 6 Ag (4 at 3.80 and 2 at 3.82 Å)", "Ag2": "8 La (4 at 3.28 and 4 at 3.34 Å) and 5 Ag (4 at 3.80 and 1 at 3.82 Å)", "Ga": "8 La at 3.26 Å [cube]"}, "shortest_distances_of_other_pairs_Å": {"Ga–Ga": 3.8, "Ag–Ga": 3.83}, "lowest_mixture_of_other_formulas": [{"formula": "LaAg", "space_group": "Pnma", "share_of_atoms": 0.8, "formation_energy_eV_per_atom": -0.268, "structure_is_by_analogy": true}, {"formula": "LaGa", "space_group": "Cmcm", "share_of_atoms": 0.2, "formation_energy_eV_per_atom": -0.69, "structure_is_from": "the Materials Project"}], "energy_above_that_mixture_meV_per_atom": 17}, "notes_on_the_results": {"notes": ["Its moments are too faint for the states to be ranked, so the kind of order isn't decided.", "The relaxed crystal is itself among the listed phases, one from Alexandria.", "DFT often gives a metal weak moments that the real one lacks, so this one's may not be real."]}, "run_times": {"relaxation_and_ground_state": ["The learned potential PET-MAD, first guess at the structure, which DFT may not use (10 atoms): 12 s on 4 vCPUs (AMD EPYC).", "r²SCAN single point, 7 runs (10 atoms): from 12 s (128 k-points, light settings) to 1.8 min (128 k-points, spin-polarised, light settings) on 4 vCPUs (AMD EPYC), summing to 4.0 min.", "r²SCAN single point, 3 runs (spin-polarised): from 12 s (10 atoms, 324 k-points) to 33 s (20 atoms, 64 k-points, light settings) on 16 vCPUs (AMD EPYC), summing to 65 s.", "r²SCAN relaxation (10 atoms, 144 k-points, spin-polarised, 4 steps): 17 s on 16 vCPUs (AMD EPYC).", "r²SCAN single point with band energies (10 atoms, 324 k-points, bands at 111 k-points, spin-polarised): 34 s on 16 vCPUs (AMD EPYC).", "Together these used 48 vCPU-minutes."]}}